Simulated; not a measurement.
{"formula": "Rb2NaAl6F21", "space_group": "C2", "property": "point defect", "of": {"defect": "Na on Al's site", "site": ["Al", "4c", 0.1867, 0.7162, 0.3069]}, "method": {"name": "r²SCAN supercell at one k-point, searched from several starting structures in PBEsol, corrected for its size, and set against HSE06's band edges", "program": "VASP 6.6.1, with our DFT code for the band edges and the permittivity, and pydefect 0.10.1 for the correction"}, "notes": ["Only the nearest neighbours are listed, so longer bonds may be left out.", "The remaining notes are on the crystal's structure and ground state.", "The gap of a halide in r²SCAN is typically 25 to 35% too narrow, by our tests."], "caution": "Some of these results are doubtful; see the notes after them.", "values": {"stable_charges": null, "transition_levels": null, "formation_energy_with_fermi_level_at_valence_band_top_eV": null, "formation_energy_with_fermi_level_in_mid_gap_eV": null}, "structure": {"cell": {"a": 12.044, "b": 6.976, "c": 10.148, "beta": 113.19}, "sites": [["Rb", "4c", 0.1369, 0, 0.9066], ["Na", "2a", 0, 0.4787, 0], ["Al", "4c", 0.0635, 0.4653, 0.6909], ["Al", "4c", 0.1867, 0.7162, 0.3069], ["Al", "4c", 0.1867, 0.2156, 0.3099], ["F", "2b", 0, 0.5127, 0.5], ["F", "4c", 0.0347, 0.6492, 0.2863], ["F", "4c", 0.0525, 0.2841, 0.3395], ["F", "4c", 0.1076, 0.224, 0.1252], ["F", "4c", 0.1231, 0.4226, 0.8757], ["F", "4c", 0.1454, 0.9649, 0.3118], ["F", "4c", 0.1401, 0.7172, 0.12], ["F", "4c", 0.1603, 0.2835, 0.6642], ["F", "4c", 0.1754, 0.6498, 0.7119], ["F", "4c", 0.2305, 0.7047, 0.4989], ["F", "4c", 0.2308, 0.4658, 0.3133]], "relaxed_in": "r²SCAN", "starting_structure": "a calculated one from the Open Quantum Materials Database"}, "ground_state": {"method": "r²SCAN", "program": "our DFT code", "energy_above_hull_meV_per_atom": 1, "magnetic_order": "none"}, "notes_on_the_results": {"notes": ["By its imaginary polar vibration the perfect crystal would distort at 0 K, and these numbers are for the undistorted form.", "Charges from +2 to −2 were calculated, in a supercell of 90 atoms whose images lie 10.1 Å apart. There, at one mean-value k-point, away from Γ, VASP relaxed 20 defect structures with PBEsol, and then, with r²SCAN, the best at each charge that the defect held. A relaxation stops, often at its first step in the second functional, once it is predicted to gain under 4 meV more in the first or 8 meV in the second, and that gain is counted. One that runs out of steps may have up to 50 meV left. The size correction (after Kumagai and Oba) uses a static permittivity taken as 4.8 to 11.7 by axis. In our DFT code's perturbation theory with r²SCAN a polar vibration is imaginary, at 25i cm⁻¹, so the crystal has no static permittivity of its own, and that vibration is taken as real and very soft. Of three sites it is on the one that is lowest at a charge of −2, by 0.27 and 0.28 eV in PBEsol. Its other charges were started only there, and on another site its levels may differ.", "The band edges are HSE06's, by our DFT code, 9.6 eV apart. Aligned by the mean electrostatic potential, HSE06's valence-band top lies 1.14 eV below r²SCAN's, and its conduction-band bottom 0.19 eV above r²SCAN's, whose gap is 8.24 eV with the supercell's settings. Unless it is said below, a deep level stays put while those edges move, so its depth changes by that edge's shift.", "The defect's levels aren't settled, since at a charge of 0 a run didn't finish or didn't settle, and at a charge of +2 the whole cell rearranged. Started from the same rearrangement, the perfect supercell gains nothing that matters in PBEsol, so the rearrangement is the defect's own, and reaches too far for this cell.", "The study goes on without counting those runs of the defect, so none of the numbers below is settled. As the Fermi level rises through the gap, the defect's charge goes from 0 to −1, then −2. (0/−1) isn't settled: at a charge of 0, a state that holds its hole may be missing. (−1/−2) lies 4.98 eV above the valence-band top and 4.58 eV below the conduction-band bottom: its hole traps itself on a single F (one with 2 Na and 3 Rb neighbours). That comes from the closed shell's own orbital, counted from the band edge, which avoids the self-interaction that spreads such a carrier. This level moves with that edge, so HSE06's shift is no part of its depth. It isn't known whether the defect can turn positive.", "At a charge of −2, it has 6 F at 2.08 to 2.22 Å, where Al had 6 F at 1.75 to 1.82 Å. At a charge of −1 the defect has the trapped hole. 85% of its orbital is on one F, with 13% on another F nearby. The first F's 2 bonds to Na, of 2.21 Å, lengthen by between 0.11 and 0.70 Å, and its 3 bonds to Rb, of 2.62 to 3.15 Å, change by between −0.17 and +1.27 Å. The F moves 0.94 Å relative to those neighbours.", "Formation energy, not settled: −0.26 eV with the Fermi level in mid-gap (4.27 eV or less at the valence-band top and −9.63 eV at the conduction-band bottom), under the conditions of growth that favour the defect most, with chemical potentials, counted from the elements at 0 K, of −5.11 eV for Na and −12.21 eV for Al, in equilibrium with F₂ gas at 1000 K and 1 bar, solid AlF₃ from the Materials Project and solid Na₅Al₃F₁₄ from the Materials Project. Under the conditions that favour it least, it costs 8.40 eV more. Where the energy is below zero, the defect would form until it had moved the Fermi level. These energies put the crystal 1 meV per atom above its competing phases of other formulas, which is within the functional's error, so it is taken as level with them, which narrows the chemical potentials' range or fixes them.", "At a charge of −1 the defect can capture an electron from the conduction-band bottom, which frees 4.58 eV. Its luminescence isn't settled, since its levels aren't, so these numbers are only for information. The atoms then move, by 10.9 amu^½ Å in mass-weighted distance, and give 2.24 eV to phonons, so the emission peaks at 2.34 eV. Of that relaxation, 0.54 eV is the correction for the cell's size, mostly for the ions' polarisation beyond it. The motion and its forces are only those within the cell. By the forces that set off that motion, the phonons' mean energy is 43 meV, and so the Huang–Rhys factor is 52. That makes the band 0.73 eV wide at half its height in the cold, and 0.88 eV at 300 K. The two states' parabolas cross 0.61 eV up, which is the classical barrier to capture without light. Any error in HSE06's gap passes into these energies.", "At a charge of +2 and 0 at least one starting structure didn't settle, or rearranged the whole cell, and is left out.", "These further numbers aren't settled. States at a charge of +1 and 0 aren't counted, since this method can't put a further, loosely held hole on the same footing as the trapped first one. If they are counted, then by r²SCAN's own states, at +2, +1, 0, −1 and −2, without the trapped one, (+1/0) lies 1.12 eV above the valence-band top, and (0/−1) lies 1.77 eV above the valence-band top."], "on_the_method": {"known_error": "This sort of defect wasn't checked systematically, but donors' levels deeper than 0.1 eV were 0.4 eV from measured ones on average, and anion vacancies' 0.6 eV; formation energies were 0.5 eV off for Schottky and Frenkel pairs, nearly all in halides, and a like calculation of neutral oxygen vacancies was 0.8 eV off."}}, "run_times": {"this_property": ["Our DFT code, r²SCAN single point (30 atoms, 24 k-points): 16 s on 4 vCPUs (Intel Xeon).", "Our DFT code, HSE06 single point with band energies (30 atoms, 15 k-points, bands at 1 k-point): 95 s on 16 vCPUs (Intel Xeon).", "Our DFT code, r²SCAN single point with band energies (30 atoms, 63 k-points, bands at 4 k-points): 8 s on 16 vCPUs (AMD EPYC).", "Our DFT code, r²SCAN DFPT Γ-point phonons, permittivity and Born charges with their ground state (30 atoms, 24 k-points, further k-points of its own for the field's response): 1.7 min on 16 vCPUs (Intel Xeon).", "pydefect, finite-size charge corrections, 29 runs: 2 to 9 s each on 4 vCPUs, summing to 87 s.", "Its runs, timed or not, include those on the perfect crystal, and any on an element, but not those behind its hull of competing phases."]}}